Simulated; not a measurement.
{"material": "amorphous Si₃N₄", "defect": "Ce in place of Si", "method": "These results are calculated by density functional theory, in the hybrid HSE06 unless a key names another functional. The film is modelled by 6 periodic cells, with no surface, which were chosen from 32 for a low energy, a wide gap and few dangling bonds. First learned NEP potentials quenched them from the melt at about 20 K/ps and a chosen density, with springs against gas molecules, and the learned PET-MAD-S 1.6 annealed those. r²SCAN then aged each by keeping whichever of over 100 local disturbances lowered it, and r²SCAN+rVV10 relaxed it to zero stress. Plain r²SCAN then relaxed its atoms once more. Each site is a random Si atom of a cell. The film only relaxes about the defect, and isn't melted or annealed with it, so an impurity that was there during growth may be bonded otherwise. Our plane-wave PAW DFT code relaxed each charge at fixed volume and spin, first in r²SCAN (500 eV) from distorted starts and from the neighbouring charges' structures, and then in HSE06 (450 eV) from the best of those, at Γ. Spin–orbit coupling and zero-point motion are left out. Charged cells have Kumagai and Oba's correction, and vertical levels that of Gake et al., both in our own code, with the film's dielectric constants from perturbation theory in r²SCAN, at Γ in one to three of its cells.", "known_error": "In our tests, mostly on vacancies, H and main-group guests in oxides and nitrides, a site's thermodynamic level in HSE06 moved by 0.05 eV in VASP at the same structures (root mean square), by 0.2 in a cell four times as large, and by 0.2 with 60% more starts, which moved a mean of six sites by 0.1. Most hardly moved, and a few by 1 eV or more. Those starts moved HSE06's vertical levels by 0.4 eV, and formation energies in both HSE06 and r²SCAN by 0.2, apart from two sites in Si₃N₄. Where we compared them, HSE06's gaps of such cells lay from about 1.5 eV under measured ones (SiO₂ and AlN) to about 1 over (Nb₂O₅), so whether a level near an edge is in a real film's gap isn't settled.", "check_against_measurements": "We found no measured level of an identified defect in an amorphous nitride. In HSE06, eleven vertical levels in amorphous oxides were 0.9 eV from measured absorption, photoemission and detrapping energies (root mean square), which misses our bar of 0.6, though an absorption also has the attraction that these leave out. The error in a change was 1.2 eV, against 2.1 for predicting none. HSE06's thermodynamic levels in two silicate glasses failed against redox potentials in melts: under 80% of pairs were in order, and changes were worse than predicting none. A melt compensates each charge and these cells don't, and the errors follow the defect's charge, by about 1 eV for each unit.", "definitions": "A level is the Fermi level at which two relaxed charges are equal in energy, whatever barrier lies between them. A vertical level keeps the atoms of its first charge, and has no attraction between electron and hole. Each method's edges are its own highest filled and lowest empty levels of the same cell with nothing added. They can be tail states, and they and the film's own traps can lie on the miscoordinated atoms that a fast quench leaves. U is the level at which a charge gains an electron less that at which it loses one. It is given only at sites where every carrier is on or beside the defect, and the spin on the Ce changes in both steps with no bond between anions made or broken, so its mean needn't be the difference of the mean levels. A carrier counts as spread if under about half of it lies in a sphere of 15 atoms' volume. So small a cell can't hold a shallow, hydrogen-like state. A state with no unpaired electron is spin-restricted. Each method has its own state of each charge, which is the lowest that it found, except that one with a spread carrier has to be 0.7 eV lower to count, and one with a carrier trapped elsewhere 0.5 eV. Charges that weren't tried can be lower, as the film itself can trap further carriers. A bond is any contact within 0.45 Å of the covalent radii's sum that no third atom bridges at over 80°. Formation energies have the Fermi level at the method's own valence edge, and exchange atoms with fcc Ce and Si. They leave out what the glass itself gained, where undoing the defect shows a gain. If the Ce held all the change, its formal valence would be the charge plus 4.", "charges_tried": ["+1", "0", "−1"], "sites": 6, "levels": [{"charges": "+1/0", "above_valence_edge_in_hse06_ev": {"mean": 0.58, "standard_deviation": 0.35, "sites": 6}, "below_conduction_edge_in_hse06_ev": {"mean": 3.63, "standard_deviation": 0.26, "sites": 6}, "above_valence_edge_by_site_in_hse06_ev": [1.14, 0.8, 0.1, 0.54, 0.48, 0.42], "above_valence_edge_where_all_carriers_are_on_or_beside_the_defect_in_hse06_ev": {"mean": 0.29, "standard_deviation": 0.26, "sites": 2}, "above_valence_edge_in_r2scan_ev": {"mean": 0.06, "standard_deviation": 0.33, "sites": 6}, "notes_on_hse06": ["At 4 of the 6 sites a carrier lies mainly on the film's atoms beyond the defect's first neighbours at charge +1, in a trap that the film has anyway or that the defect made.", "At 2 of the 6 sites the spin changes on the atoms beside the Ce, and hardly on the Ce itself."]}, {"charges": "0/−1", "above_valence_edge_in_hse06_ev": {"mean": 1.99, "standard_deviation": 0.71, "sites": 6}, "below_conduction_edge_in_hse06_ev": {"mean": 2.22, "standard_deviation": 0.67, "sites": 6}, "above_valence_edge_by_site_in_hse06_ev": [1.84, 2.84, 1.98, 0.82, 2.63, 1.86], "above_valence_edge_in_r2scan_ev": {"mean": 1.8, "standard_deviation": 0.65, "sites": 6}}], "vertical_levels": [{"from_charge": "+1", "to_charge": "0", "above_valence_edge_in_hse06_ev": {"mean": 1.29, "standard_deviation": 0.31, "sites": 2}, "below_conduction_edge_in_hse06_ev": {"mean": 2.86, "standard_deviation": 0.37, "sites": 2}, "above_valence_edge_by_site_in_hse06_ev": [null, null, 1.07, null, 1.51, null], "notes_on_hse06": ["At 4 of the 6 sites there is no value, as a carrier lay away from the defect, the orbital nearest the gap wasn't the defect's, the changed state wasn't found on it, or a calculation failed. The mean leaves such sites out."]}, {"from_charge": "0", "to_charge": "+1", "above_valence_edge_in_hse06_ev": {"mean": 0.08, "sites": 1}, "below_conduction_edge_in_hse06_ev": {"mean": 4.35, "sites": 1}, "above_valence_edge_by_site_in_hse06_ev": [0.08, null, null, null, null, null], "notes_on_hse06": ["At 5 of the 6 sites there is no value, as a carrier lay away from the defect, the orbital nearest the gap wasn't the defect's, the changed state wasn't found on it, or a calculation failed. The mean leaves such sites out."]}, {"from_charge": "0", "to_charge": "−1", "above_valence_edge_in_hse06_ev": {"mean": 2.97, "standard_deviation": 0.46, "sites": 6}, "below_conduction_edge_in_hse06_ev": {"mean": 1.24, "standard_deviation": 0.44, "sites": 6}, "above_valence_edge_by_site_in_hse06_ev": [2.65, 3.61, 3.03, 2.44, 3.4, 2.72]}, {"from_charge": "−1", "to_charge": "0", "above_valence_edge_in_hse06_ev": {"mean": 1.19, "standard_deviation": 0.75, "sites": 6}, "below_conduction_edge_in_hse06_ev": {"mean": 3.02, "standard_deviation": 0.71, "sites": 6}, "above_valence_edge_by_site_in_hse06_ev": [1.1, 2.11, 1.06, -0.03, 1.88, 1.04], "notes_on_hse06": ["At 1 of the 6 sites it lies within the valence band."]}], "states_in_hse06": [{"charge": "+1", "sites_by_where_its_carriers_lie": {"some trapped elsewhere in the film": 4, "on or beside the defect": 2}, "sites_where_it_is_the_lowest_of_the_charges_tried_somewhere_in_the_gap": 6, "sites_by_unpaired_electrons": {"1": 6}, "sites_by_element_with_most_spin": {"N": 6}, "the_guests_spin_and_bonds_are_of": "the 2 of these sites with no carrier elsewhere", "spin_on_the_added_Ce_where_the_state_has_unpaired_electrons": {"mean": 0.03, "standard_deviation": 0.05, "sites": 2}, "bonds_of_the_added_Ce": {"N": {"mean_number": 6.5, "mean_length_angstrom": 2.4}}, "formation_energy_in_r2scan_ev": {"mean": 0.46, "standard_deviation": 0.72, "sites": 6}}, {"charge": "0", "sites_where_it_is_the_lowest_of_the_charges_tried_somewhere_in_the_gap": 6, "sites_by_unpaired_electrons": {"0": 6}, "bonds_of_the_added_Ce": {"N": {"mean_number": 6.8, "mean_length_angstrom": 2.48}}, "formation_energy_in_r2scan_ev": {"mean": 0.51, "standard_deviation": 0.82, "sites": 6}}, {"charge": "−1", "sites_by_where_its_carriers_lie": {"on or beside the defect": 6}, "sites_where_it_is_the_lowest_of_the_charges_tried_somewhere_in_the_gap": 6, "sites_by_unpaired_electrons": {"1": 6}, "sites_by_element_with_most_spin": {"Ce": 6}, "spin_on_the_added_Ce_where_the_state_has_unpaired_electrons": {"mean": 0.98, "standard_deviation": 0.02, "sites": 6}, "bonds_of_the_added_Ce": {"N": {"mean_number": 6.5, "mean_length_angstrom": 2.51}, "Si": {"mean_number": 0.2, "mean_length_angstrom": 3.31}}, "formation_energy_in_r2scan_ev": {"mean": 2.31, "standard_deviation": 0.97, "sites": 6}}], "film": {"cells": 6, "atoms_in_a_cell": {"N": 64, "Si": 48}, "atoms_of_all_its_cells_by_number_of_bonds_in_r2scan": {"N": {"2": 9, "3": 355, "4": 20}, "Si": {"4": 277, "5": 11}}, "density_in_r2scan_rvv10_g_per_cm3": 3.07, "static_dielectric_constant_in_r2scan": 8.51, "electronic_dielectric_constant_in_r2scan": 4.21, "gap_in_hse06_ev": 4.21, "gap_in_r2scan_ev": 3.29, "cells_found_to_trap_one_hole_stably_with_nothing_added_in_hse06": "6 of 6", "level_of_that_hole_above_valence_edge_in_hse06_ev": {"mean": 0.37, "standard_deviation": 0.08, "sites": 6}, "cells_found_to_trap_one_electron_stably_with_nothing_added_in_hse06": "6 of 6", "level_of_that_electron_above_valence_edge_in_hse06_ev": {"mean": 3.05, "standard_deviation": 0.23, "sites": 6}}, "run_times": ["a batch of r²SCAN relaxations in our DFT code, 65 runs (112 atoms): 10 to 5,508 s each on 16 vCPUs (AMD EPYC, Intel Xeon).", "a batch of HSE06 relaxations in our DFT code, 32 runs (112 atoms): 22 to 8,578 s each on 16 vCPUs (AMD EPYC).", "a batch of HSE06 single points in our DFT code, 6 runs (112 atoms): 639 to 1,480 s each on 16 vCPUs (AMD EPYC)."]}